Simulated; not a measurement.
{"formula": "AuRhF5", "space_group": "C2/c", "property": "Bader charges", "method": {"name": "r²SCAN, with Bader's analysis of the density", "program": "our DFT code", "known_error": "In our tests on over 100 crystals, our DFT code's and VASP's mean charges of an element differed by 0.01 e in the median, and by about 0.3 e at most, in perchlorates, where our DFT code's match a calculation with all the electrons."}, "notes": ["A Bader charge is not an oxidation state: in a salt it's usually smaller, and in an alloy it also counts how the atoms share the space.", "Our own script averages the atoms' charges, and gives any maximum of the density on a bond between two like atoms of a non-metal or metalloid to those atoms.", "The values leave out spin–orbit coupling.", "The remaining notes are on the crystal's structure and ground state.", "r²SCAN can choose the wrong magnetic order, or give one to a crystal that really has none."], "caution": "The crystal's structure or ground state is in some doubt; see the notes after the results.", "structure": {"cell": {"a": 6.219, "b": 9.477, "c": 7.318, "beta": 102.2}, "sites": [["Au", "4e", 0, 0.3619, 0.25], ["Rh", "4a", 0, 0, 0], ["F", "4e", 0, 0.9194, 0.25], ["F", "8f", 0.0684, 0.1958, 0.4469], ["F", "8f", 0.1781, 0.4729, 0.9227]], "relaxed_in": "r²SCAN", "starting_structure": "a calculated one from the Alexandria database"}, "values": {"mean_charges_e": {"Au": 1.21, "Rh": 1.73, "F": -0.59}, "mean_basin_volumes_Å3": {"Au": 20.6, "Rh": 12.0, "F": 13.6}}, "ground_state": {"method": "r²SCAN", "program": "our DFT code", "energy_above_hull_meV_per_atom": 99, "magnetic_order": "ferromagnetic"}, "notes_on_the_results": {"notes": ["The basins leave out 4% of the cell, where the density is under 0.001 electrons per bohr³.", "The remaining notes are on the crystal's structure and ground state.", "Without a U, the gap in r²SCAN of a compound with moments on an open d shell can be several times too narrow."]}, "run_times": {"this_property": ["Our DFT code, r²SCAN single point with Bader charges (14 atoms, 192 k-points, spin-polarised): 34 s on 16 vCPUs (AMD EPYC)."]}}